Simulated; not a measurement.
{"conductor": "CoSi2 (fluorite)", "grain_boundary": "asymmetric 40.5° boundary (5 -14 3)/(-5 -13 6) (Σ23)", "series": ["Asymmetric high-angle grain boundaries in CoSi2 (fluorite)", "The asymmetric 40.5° boundary (5 -14 3)/(-5 -13 6) (Σ23) in cubic conductors"], "method_of_the_energies": "Plane-wave PAW DFT in our DFT code, at 0 K, without vibrations or spin–orbit coupling. The periodic cell has 540 atoms, and two boundaries about 16 Å apart, which an inversion makes alike. r²SCAN relaxed its atoms (to 0.015 eV/Å, on a coarser mesh, and without the program's test for saddles) and its third vector. The energies are single points on a mesh of 10 k-points in the whole zone, in a single layer along the normal, with a Gaussian smearing of 0.15 eV extrapolated to none, and with the search for lower electronic states on. Those in PBEsol and RPBE are on r²SCAN's structures, scaled evenly to each method's own bulk volume. The plane waves fade out smoothly around 510 eV in r²SCAN, 450 eV in PBEsol and 450 eV in RPBE. The boundary's energy is the excess over the perfect crystal, on the same k-points in the plane, so that much of their error cancels.", "method_of_the_resistance": "Landauer transmission at zero bias between two semi-infinite perfect crystals, from plane-wave PAW DFT in our DFT code, in r²SCAN, PBEsol and LAK (the meta-GGA of Lebeda, Aschebrock and Kümmel), all on one structure. The junction's potential comes from a slab of 789 atoms, with about 15 Å or more of each crystal, k-points that span 38 Å or more, a Gaussian smearing of 0.1 eV and no search for lower electronic states. Each crystal's potential comes from a bulk run of its own. The plane waves fade out smoothly around 510 eV in r²SCAN, 390 eV in PBEsol and 570 eV in LAK. The conductance per area, G, is averaged over the electrons' energies at 300 K, with the atoms at rest, and is summed over 34 inequivalent k-points in r²SCAN, on a fixed mesh of 8×8. With G₁ and G₂ the perfect crystals' ballistic conductances, the specific resistance is 1/G − (1/G₁ + 1/G₂)/2, a formula that takes the arriving electrons' directions to be randomised. 1 fΩ m² is 10⁻¹⁵ Ω m². The junction is one boundary of the periodic cell, cut midway to the next on each side, and not relaxed again. The program's second, refined self-consistent run was left out.", "structure_found_by": "Learned potentials only proposed the structures. 4 independent searches, and one more from their best, made 3,796 trials on the learned PET-MAD-XS, many with annealing, that varied the grains' slide and the boundary's number of atoms, and exchanged unlike atoms, at the crystal's own composition. The learned PET-MAD ranked the best, and another learned potential annealed the lowest again. r²SCAN relaxed 34 candidates, and this is the lowest that ended soundly, as the relaxation's mesh ranked them. No larger repeat was tried, and the search kept the boundary to a layer about 10 Å thick.", "tests": "These tests began from our usual meshes, which have a single layer of k-points along the normal. We tested one randomly drawn high-angle boundary in each of nine conductors, in r²SCAN. Grains about 1.7 times as thick changed the energy by at most 3%. Outside MoSi2, they changed the resistance by 4% in Cu and by under 2% in the rest. In six, 18 Å of each crystal in place of 11, and a finer sum over k-points, each changed the resistance by under 1%. MoSi2's changed by 7% with a longer slab and by 2% with a finer sum. Searches twice as long, from other seeds, changed the energy by at most 1.9% for eight boundaries in elemental metals and eight in compounds, but two of their resistances by 5 and 9%. For one boundary each in CoAl, RhAl, IrAl, NiSi and NiSi2, 22 Å of each crystal in place of 15 changed the resistance by at most 0.4%, though a crystal's potential had strayed by up to 0.5 eV. On 15 ordered grain boundaries in 11 conductors, 25 Å of each crystal in the slab changed the resistance by at most 0.5%. As a second code, SIESTA with TBtrans repeated 21 of our smaller general boundaries and faults in PBEsol, on the same structures and by the same formula. Of those, 9 had guests, and all were drawn at random. Our DFT code's whole resistance differed from SIESTA's by a median 0.9%, and by at most 19%.", "lab_check": "We found no usable measurement of the resistance of a boundary or fault in such a compound. On elemental metals' clean boundaries this method missed its lab check, as in earlier studies, since real polycrystals resisted up to several times as much. These energies haven't been compared with measurements.", "geometry": {"chosen": "At random, from the boundaries with unlike planes on the two sides that fit a small periodic cell, are turned by over 15° and lie over 10° from a symmetric one, leaving out those near Σ3 to Σ11. It stands for a general boundary, but isn't a draw from a real film's.", "lower grain": {"plane": "(5 -14 3)", "along_x": "[-5 -2 -1]"}, "upper grain": {"plane": "(-5 -13 6)", "along_x": "[-5 1 -2]"}, "disorientation_deg": 40.5, "that_smallest_equivalent_rotation's_axis_from_the_boundary's_normal_deg": 90, "sigma": 23, "largest_strain_of_either_grain_in_the_plane_percent": 0.0, "r²SCAN_lattice_constants_A": [5.316, 5.316, 5.316]}, "doubts": ["Some of these results are doubtful; see the notes after them."], "energy_J_m2": {"r²SCAN": 1.44, "PBEsol": 1.33, "RPBE": 1.16}, "resistance": {"r²SCAN": {"specific_resistance_fOhm_m2": 2.39, "conductance_per_fOhm_m2": 0.2749, "perfect_crystal's_ballistic_conductance_per_fOhm_m2": {"lower grain": 0.796, "upper grain": 0.807}, "percent_of_channels_reflected": {"lower grain": 65.5, "upper grain": 66.0}, "percent_that_must_reflect_for_want_of_a_channel_at_the_same_wavevector_of_this_cell": {"lower grain": 3.0, "upper grain": 4.0}, "change_in_the_resistance_on_every_other_k_point_percent": 1.2}, "PBEsol": {"specific_resistance_fOhm_m2": 2.29, "conductance_per_fOhm_m2": 0.2838, "perfect_crystal's_ballistic_conductance_per_fOhm_m2": {"lower grain": 0.803, "upper grain": 0.813}, "percent_of_channels_reflected": {"lower grain": 64.7, "upper grain": 65.1}, "percent_that_must_reflect_for_want_of_a_channel_at_the_same_wavevector_of_this_cell": {"lower grain": 3.0, "upper grain": 4.0}, "change_in_the_resistance_on_every_other_k_point_percent": 1.0}, "LAK": {"specific_resistance_fOhm_m2": 2.49, "conductance_per_fOhm_m2": 0.2667, "perfect_crystal's_ballistic_conductance_per_fOhm_m2": {"lower grain": 0.79, "upper grain": 0.803}, "percent_of_channels_reflected": {"lower grain": 66.3, "upper grain": 66.8}, "percent_that_must_reflect_for_want_of_a_channel_at_the_same_wavevector_of_this_cell": {"lower grain": 2.0, "upper grain": 4.0}, "change_in_the_resistance_on_every_other_k_point_percent": 1.3}}, "its_range_across_methods_as_percent_of_their_mean": 8.7, "resistivity_that_one_such_boundary_across_a_line_every_10_nm_would_add_uOhm_cm": {"r²SCAN": 23.9, "PBEsol": 22.9, "LAK": 24.9}, "resistance_over_that_of_a_wall_that_scatters_every_electron_at_random": {"r²SCAN": 1.9, "PBEsol": 1.8, "LAK": 2.0}, "copper_by_the_same_methods": {"of": "the same boundary", "specific_resistance_fOhm_m2": {"r²SCAN": 0.198, "PBEsol": 0.197, "LAK": 0.201}, "this_one's_over_that": {"r²SCAN": 12, "PBEsol": 12, "LAK": 12}}, "another_form_of_this_boundary": {"about": "In r²SCAN, the highest form on which one of the searches ended, as the relaxation's mesh ranked them.", "energy_J_m2": 1.5, "specific_resistance_fOhm_m2": 2.39}, "the_boundary": {"about": "In r²SCAN, against the perfect crystal with as many atoms. An atom is disturbed if its dozen or so nearest neighbours lie, as a root mean square, over 0.23 Å from their places on either side, where one of the wrong element counts as missing.", "repeat's_area_A2": 214.2, "excess_volume_A3_per_A2": 0.21, "disturbed_atoms_per_nm2": 55.5, "thickness_of_their_layer_A": 8.0, "change_in_pairs_within_2.48_A_per_nm2": {"Si–Si": 9.3, "Si–Co": -15.9, "Co–Co": 0.0}, "shortest_distances_A": {"Si–Si": {"here": 2.3, "in_the_bulk": 2.66}, "Si–Co": {"here": 2.16, "in_the_bulk": 2.3}, "Co–Co": {"here": 2.54, "in_the_bulk": 3.76}}, "roomiest_hole's_distance_to_its_atoms_A": {"here": 2.46, "in_the_bulk": 2.3}}, "structure": {"repeat_in_the_plane_A": [[14.5572, 0.0, 0.0], [-4.8524, 14.7181, 0.0]], "lower_crystal": {"fills_the_heights_below_A": -0.088, "vectors_A": [[14.5572, 0.0, 0.0], [-4.8524, 14.7181, 0.0], [6.3081, 1.5998, 0.1752]], "atoms_A": [["Co", -2.426, 7.359, 0.0], ["Si", -4.367, 6.239, -0.526], ["Si", -8.249, 3.999, -1.577]]}, "atoms_between_A": [["Si", 0.02, 11.023, -0.025], ["Co", -2.426, 7.359, 0.0], ["Si", 9.684, 3.695, 0.025], ["Si", 1.461, 5.286, 0.181], ["Si", 6.292, 12.644, 0.182], ["Co", 3.883, 8.943, 0.199], ["Si", -1.909, 14.238, 0.314], ["Co", 10.187, 10.551, 0.341], ["Si", 7.764, 6.88, 0.351], ["Si", -0.469, 8.458, 0.504], ["Co", 1.955, 12.141, 0.523], ["Si", 9.207, 1.134, 0.526], ["Co", 8.236, 13.766, 0.697], ["Si", 0.968, 2.716, 0.701], ["Si", 5.823, 10.07, 0.725], ["Si", -2.416, 11.653, 0.853], ["Co", 4.876, 0.634, 0.872], ["Si", 7.262, 4.333, 0.892], ["Si", 3.881, 13.276, 1.058], ["Si", -0.969, 5.924, 1.061], ["Co", 11.15, 2.265, 1.062], ["Co", 2.922, 3.84, 1.204], ["Si", 0.474, 0.169, 1.22], ["Si", 5.331, 7.496, 1.263], ["Si", -2.908, 9.118, 1.39], ["Si", 6.793, 1.784, 1.418], ["Co", 9.207, 5.451, 1.429], ["Si", 13.1, 3.373, 1.587], ["Co", 0.982, 7.04, 1.593], ["Si", 3.395, 10.7, 1.599], ["Si", 9.717, 12.334, 1.716], ["Si", 4.855, 4.964, 1.732], ["Co", 7.286, 8.622, 1.763], ["Co", -0.934, 10.217, 1.898], ["Si", 1.467, 13.904, 1.937], ["Si", 11.165, 6.564, 1.939], ["Si", 12.599, 0.807, 2.091], ["Co", 5.338, 11.842, 2.122], ["Si", 2.932, 8.144, 2.136], ["Co", -2.888, 13.451, 2.211], ["Si", 9.224, 9.749, 2.265], ["Si", 4.383, 2.406, 2.266], ["Co", 8.257, 0.325, 2.458], ["Si", 1.007, 11.345, 2.46], ["Si", 10.68, 4.024, 2.463], ["Si", 2.431, 5.583, 2.628], ["Si", 7.272, 12.981, 2.633], ["Co", -0.016, 1.922, 2.644], ["Si", -0.942, 14.547, 2.798], ["Co", 6.299, 3.562, 2.855], ["Si", 8.73, 7.193, 2.861], ["Si", 10.18, 1.47, 2.972], ["Si", 0.503, 8.792, 2.986], ["Co", 12.63, 5.127, 3.016], ["Si", 1.94, 3.022, 3.118], ["Si", 6.8, 10.385, 3.157], ["Si", -1.401, 12.035, 3.208], ["Co", 4.384, 6.665, 3.225], ["Co", 10.686, 8.321, 3.342], ["Si", 8.264, 4.67, 3.376], ["Si", 4.83, 13.594, 3.525], ["Si", 0.009, 6.257, 3.526], ["Co", 2.443, 9.912, 3.583], ["Co", 8.747, 11.538, 3.646], ["Si", 1.46, 0.452, 3.647], ["Si", 6.342, 7.818, 3.704], ["Si", -1.9, 9.411, 3.806], ["Si", 7.792, 2.114, 3.815], ["Co", 0.512, 13.09, 3.905], ["Si", 4.368, 11.043, 4.008], ["Co", 11.615, 0.041, 4.039], ["Si", -0.51, 3.654, 4.076], ["Si", -3.831, 12.622, 4.119], ["Co", 3.385, 1.595, 4.176], ["Si", 5.813, 5.25, 4.315], ["Si", 2.445, 14.23, 4.359], ["Si", 12.176, 6.916, 4.387], ["Co", 9.75, 3.228, 4.417], ["Si", 13.578, 1.109, 4.518], ["Co", 1.443, 4.745, 4.54], ["Si", 3.869, 8.412, 4.573], ["Si", 10.224, 10.121, 4.646], ["Si", 5.301, 2.733, 4.748], ["Co", 7.774, 6.394, 4.854], ["Si", 11.661, 4.359, 4.941], ["Co", -0.438, 8.05, 4.98], ["Si", 1.91, 11.658, 4.996], ["Si", 8.245, 13.308, 5.054], ["Co", 5.82, 9.56, 5.097], ["Co", -2.276, 11.235, 5.107], ["Si", 3.394, 5.83, 5.118], ["Si", 4.821, 0.162, 5.232], ["Si", 9.705, 7.607, 5.289], ["Si", 11.19, 1.781, 5.458], ["Si", 1.518, 9.155, 5.458], ["Co", 3.832, 12.792, 5.535], ["Co", -4.332, 14.313, 5.55], ["Si", 7.761, 10.782, 5.555], ["Si", 2.859, 3.285, 5.607], ["Co", 6.792, 1.29, 5.687], ["Si", 9.304, 4.987, 5.86], ["Si", -0.397, 12.38, 5.885], ["Si", 0.994, 6.486, 5.898], ["Si", 5.817, 13.931, 5.913], ["Si", 2.466, 0.813, 6.099], ["Co", 13.11, 2.854, 6.147], ["Si", 8.683, 2.444, 6.236], ["Si", 7.382, 8.194, 6.27], ["Si", -0.867, 9.891, 6.282], ["Si", 5.395, 11.375, 6.309], ["Co", 11.25, 6.188, 6.38], ["Co", 4.71, 4.309, 6.423], ["Si", 0.597, 4.014, 6.536], ["Si", -2.807, 12.979, 6.56], ["Co", 2.861, 7.582, 6.571], ["Si", 6.768, 5.512, 6.703], ["Si", 0.139, 1.394, 6.728], ["Co", 9.258, 9.539, 6.739], ["Si", -3.266, 10.488, 6.883], ["Si", 4.861, 8.676, 6.884], ["Si", 3.208, 14.531, 6.926], ["Si", -1.397, 7.302, 6.958], ["Co", 7.266, 12.603, 7.004], ["Si", 12.786, 4.79, 7.167], ["Si", 6.382, 3.018, 7.189], ["Co", 1.016, 10.92, 7.23], ["Co", -0.976, 14.191, 7.263], ["Co", 0.56, 8.318, 7.353], ["Si", 3.091, 11.791, 7.386], ["Si", 4.454, 6.227, 7.467], ["Si", 10.017, 0.956, 7.536], ["Si", 5.8, 0.624, 7.566], ["Si", 10.923, 8.12, 7.568], ["Co", 1.916, 2.5, 7.631], ["Co", 8.375, 4.075, 7.758], ["Si", 9.389, 11.936, 7.758], ["Co", 8.956, 14.327, 7.838], ["Co", 0.181, 5.793, 7.965], ["Si", 12.586, 1.657, 8.072], ["Si", 2.611, 9.358, 8.085], ["Co", 6.281, 7.282, 8.191], ["Si", 10.176, 5.677, 8.337], ["Si", 0.683, 13.027, 8.371], ["Co", -1.823, 9.471, 8.381], ["Si", 6.175, 11.395, 8.475], ["Si", 3.957, 3.143, 8.542], ["Co", 2.858, 5.143, 8.645], ["Co", -0.539, 3.388, 8.737], ["Co", 9.111, 7.794, 8.803], ["Si", 6.944, 14.024, 8.835], ["Si", -2.64, 11.687, 8.866], ["Si", 7.782, 5.814, 8.903], ["Si", 8.537, 10.028, 9.016], ["Si", 0.497, 1.227, 9.038], ["Si", 1.812, 7.216, 9.039], ["Si", 5.127, 8.94, 9.211], ["Si", 2.979, 0.766, 9.279], ["Co", 2.277, 14.652, 9.295], ["Si", -0.27, 11.013, 9.393], ["Si", 9.794, 3.464, 9.452], ["Si", 3.403, 12.741, 9.48], ["Co", 10.852, 1.362, 9.482], ["Si", -1.537, 5.339, 9.515], ["Si", 6.329, 2.143, 9.523], ["Co", -1.214, 13.226, 9.65], ["Si", 10.869, 9.408, 9.809], ["Si", 4.209, 6.567, 9.951], ["Co", 9.98, 11.552, 9.974], ["Si", 0.955, 4.784, 9.983], ["Si", 9.175, 13.704, 10.054], ["Si", 7.377, 8.102, 10.122], ["Co", 3.194, 8.639, 10.216], ["Co", -0.151, 6.922, 10.232], ["Co", 6.59, 10.206, 10.251], ["Si", 12.142, 3.078, 10.287], ["Co", 7.722, 3.784, 10.429], ["Si", 8.645, 1.467, 10.448], ["Co", 11.071, 5.149, 10.456], ["Si", 5.62, 12.264, 10.531], ["Si", -1.18, 8.933, 10.583], ["Si", 2.262, 10.614, 10.595], ["Co", 4.332, 2.16, 10.608], ["Si", 0.335, 14.68, 10.658], ["Si", 10.028, 7.231, 10.808], ["Si", 3.322, 4.237, 10.821], ["Si", -3.085, 13.021, 10.984], ["Co", 0.988, 0.453, 11.018], ["Si", 6.681, 5.758, 11.044], ["Si", -0.05, 2.565, 11.126], ["Co", 7.125, 13.761, 11.169], ["Si", 8.101, 11.6, 11.237], ["Si", 1.252, 8.345, 11.416], ["Si", 4.649, 9.989, 11.467], ["Co", 0.275, 10.441, 11.555], ["Si", -2.092, 6.698, 11.573], ["Co", 3.67, 12.055, 11.589], ["Si", 2.713, 14.14, 11.59], ["Si", 11.035, 1.009, 11.655], ["Si", -0.689, 12.514, 11.759], ["Si", 9.133, 5.105, 11.769], ["Si", 5.729, 3.553, 11.806], ["Co", 11.458, 8.724, 11.836], ["Si", 2.41, 1.983, 11.977], ["Co", 4.705, 5.661, 11.978], ["Co", 8.062, 7.201, 12.06], ["Co", 1.374, 4.059, 12.077], ["Si", 10.517, 10.836, 12.08], ["Si", 13.569, 0.335, 12.289], ["Si", 3.714, 7.739, 12.309], ["Si", 7.122, 9.325, 12.317], ["Si", 0.353, 6.122, 12.35], ["Co", 12.605, 2.423, 12.424], ["Si", 5.184, 13.514, 12.61], ["Si", 11.548, 4.467, 12.619], ["Co", 9.033, 0.861, 12.651], ["Si", 8.119, 2.945, 12.669], ["Si", 1.706, 11.877, 12.743], ["Co", 0.779, 13.972, 12.795], ["Si", 4.715, 1.355, 12.844], ["Si", -1.634, 10.216, 12.846], ["Co", -2.579, 12.294, 13.077], ["Si", 9.528, 8.657, 13.083], ["Si", -3.508, 14.403, 13.178], ["Si", 6.105, 7.08, 13.241], ["Si", 2.775, 5.488, 13.249], ["Co", 8.568, 10.773, 13.299], ["Si", 7.606, 12.872, 13.389], ["Si", -0.533, 3.897, 13.436], ["Co", 5.162, 9.139, 13.47], ["Co", 1.766, 7.553, 13.486], ["Co", -1.561, 5.933, 13.64], ["Si", 4.197, 11.235, 13.669], ["Si", 0.789, 9.638, 13.704], ["Si", 10.589, 2.281, 13.707], ["Co", 9.599, 4.324, 13.832], ["Si", 7.106, 0.664, 13.874], ["Co", 6.19, 2.776, 13.918], ["Si", -2.57, 8.0, 13.932], ["Si", -1.131, 13.789, 14.053], ["Si", 8.623, 6.398, 14.114], ["Co", 2.797, 1.188, 14.129], ["Si", 5.198, 4.846, 14.131], ["Si", 1.824, 3.259, 14.253], ["Si", 10.054, 12.177, 14.321], ["Co", 9.102, 14.258, 14.415], ["Si", 6.63, 10.592, 14.53], ["Si", 12.996, 1.625, 14.555], ["Si", 3.187, 8.996, 14.612], ["Co", 5.682, 12.679, 14.662], ["Si", -0.154, 7.396, 14.723], ["Si", 9.551, 0.053, 14.779], ["Co", 2.232, 11.08, 14.824], ["Si", 11.046, 5.779, 14.896], ["Si", 1.276, 13.173, 14.939], ["Co", -1.131, 9.464, 14.96], ["Si", 7.642, 4.178, 15.041], ["Co", 10.053, 7.851, 15.153], ["Si", -2.123, 11.532, 15.18], ["Si", 4.254, 2.608, 15.183], ["Co", 6.657, 6.251, 15.273], ["Co", 3.26, 4.692, 15.342], ["Si", 9.057, 9.925, 15.38], ["Si", 0.863, 1.006, 15.41], ["Co", -0.1, 3.098, 15.531], ["Si", 5.698, 8.341, 15.539], ["Si", 2.282, 6.774, 15.593], ["Si", 7.169, 14.094, 15.694], ["Si", -1.101, 5.16, 15.762], ["Co", 11.058, 1.46, 15.791], ["Si", 3.726, 12.497, 15.895], ["Si", 10.086, 3.553, 15.951], ["Co", 2.767, 14.594, 15.983], ["Si", 0.301, 10.916, 16.016]], "upper_crystal": {"fills_the_heights_above_A": 16.071, "vectors_A": [[14.5572, 0.0, 0.0], [-4.8524, 14.7181, 0.0], [-3.3967, -1.5998, 0.1752]], "atoms_A": [["Co", 7.62, -0.124, 15.983], ["Si", 6.164, -1.564, 14.932], ["Si", 3.253, -4.444, 12.829]]}}, "notes_on_the_results": {"doubts": ["Fewer than two of the independent searches ended on a form that r²SCAN puts within 0.03 J/m² of this one, so a lower one may well exist.", "Atoms in the middle between the two boundaries lie up to 0.2 Å from the crystal's sites, so the junction is strained where it meets the perfect crystals, and a longer cell may give other values.", "In PBEsol: a crystal's potential in the slab strays from its bulk's by over 0.15 eV somewhere, so the slab may be too short."]}, "run_times": ["r²SCAN relaxation of the bulk, in our DFT code (3 atoms): 9 s on 16 vCPUs (AMD EPYC).", "search for the boundary's low forms, on the learned potentials PET-MAD-XS and PET-MAD, 5 runs: 13,463 to 17,126 s each on 32 vCPUs (AMD EPYC).", "anneals by molecular dynamics, and relaxations with a learned potential, and not DFT, 3 runs (510 to 540 atoms): 769 to 908 s each on one shared H100.", "r²SCAN relaxation of a form of the boundary, in our DFT code, 27 runs (510 to 546 atoms): 356 to 1,669 s each on 32 vCPUs (AMD EPYC, AMD EPYC 9755, Intel Xeon).", "r²SCAN single points of the grains' perfect crystals, in our DFT code, 2 runs (3 atoms): 16 to 68 s each on 16 vCPUs (AMD EPYC 9755).", "r²SCAN relaxation of a form of the boundary, in our DFT code, 7 runs (510 to 546 atoms): 22 to 31 s each on one H100.", "r²SCAN single point of the bicrystal, in our DFT code, 2 runs (522 to 540 atoms): 124 to 132 s each on one H100.", "PBEsol relaxation of the bulk, in our DFT code (3 atoms): 7 s on 16 vCPUs (AMD EPYC).", "PBEsol single point of the bicrystal, in our DFT code (540 atoms): 47 s on one H100.", "PBEsol single points of the grains' perfect crystals, in our DFT code (3 atoms): 68 s on 16 vCPUs (Intel Xeon Platinum 8259CL).", "RPBE relaxation of the bulk, in our DFT code (3 atoms): 10 s on 16 vCPUs (AMD EPYC).", "RPBE single point of the bicrystal, in our DFT code (540 atoms): 49 s on one H100.", "RPBE single points of the grains' perfect crystals, in our DFT code (3 atoms): 35 s on 16 vCPUs (Intel Xeon 6975P-C).", "r²SCAN transmission in our DFT code, 2 runs (780 to 789 atoms): 1,617 to 1,678 s each on one H100.", "PBEsol transmission in our DFT code (789 atoms): 998 s on one H100.", "LAK transmission in our DFT code (789 atoms): 2,956 s on one H100."]}